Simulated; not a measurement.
{"formula": "Zr6FeSe2", "space_group": "Pnnm", "property": "orbital make-up of the electronic states", "method": {"name": "r²SCAN, with Löwdin's projections of the states", "program": "our DFT code", "known_error": "In our tests on 61 crystals, our DFT code and VASP agreed within 0.05 eV on a centre and 1 point on a share nine times in ten, but another choice of orbitals often changes a share by 10 to 60% of itself, and typically moves a centre by 0.1 eV, or by 0.3 for an early metal's d and 0.7 for a metal's p."}, "notes": ["Our DFT code projects the states on free atoms' orbitals, made orthogonal by Löwdin's method, and our own script averages over energy, so counts and shares are approximate.", "A shell's centre is the mean energy of the middle 80% of its filled states, over all its element's atoms, and its marks are the means around their 10% and 90% points. Its count includes its share of the bonds, so a formally empty shell has one too.", "Energies are from the Fermi level, and states are counted down to −12 eV, or −17 for Zr 4d and Se 4p. A shell may have gaps between its marks, so its centre is a mean and needn't be a level. Weight in a distant band can pull a mark far out, and the centre too.", "Densities of states are of both spins, and are converged to about 5%, except beside narrow peaks and in dips. Those at the Fermi level are averaged over about 0.1 eV, so beside a steep edge they take in its tail.", "The rest of the states lies in shells that aren't named, such as most elements' outer s, or in no orbital, as between the atoms. Most metals' empty p shells aren't projected on, so their neighbours' counts and shares take in part of that weight.", "These states are calculated without spin–orbit coupling, which would split Se 4p.", "The remaining notes are on the crystal's structure and ground state.", "r²SCAN can give a metal moments that are too large, or that the real one lacks, and can choose the wrong order."], "caution": "The crystal's structure or ground state is in some doubt; see the notes after the results.", "values": {"filled_shells": {"Zr 4d": {"electrons_per_atom": 3.1, "centre_eV": -1.74, "lower_mark_eV": -5.2, "upper_mark_eV": -0.3}, "Fe 3d": {"electrons_per_atom": 6.7, "centre_eV": -2.31, "lower_mark_eV": -3.2, "upper_mark_eV": -0.8}, "Se 4p": {"electrons_per_atom": 4.4, "centre_eV": -5.31, "lower_mark_eV": -6.5, "upper_mark_eV": -3.2}}, "states_at_the_fermi_level_per_eV_per_atom": 0.69, "mean_states_per_eV_per_atom_in_ranges_from_the_fermi_level": {"−1.5 to 0 eV": 1.0, "−0.3 to 0 eV": 0.8, "0 to 0.3 eV": 0.76, "0 to 1.5 eV": 0.78}, "shares_at_the_fermi_level_percent": {"Zr 4d": 77, "Fe 3d": 10, "Se 4p": 2, "the rest": 11}, "states_at_the_fermi_level_per_eV_per_atom_of_its_element": {"Zr 4d": 0.79, "Fe 3d": 0.63, "Se 4p": 0.062}}, "structure": {"cell": {"a": 12.97, "b": 15.919, "c": 3.534}, "sites": [["Zr", "4g", 0.0247, 0.1046, 0], ["Zr", "4g", 0.0893, 0.578, 0], ["Zr", "4g", 0.3048, 0.7022, 0], ["Zr", "4g", 0.335, 0.4873, 0], ["Zr", "4g", 0.3827, 0.92, 0], ["Zr", "4g", 0.4094, 0.2453, 0], ["Fe", "4g", 0.2598, 0.0905, 0], ["Se", "4g", 0.0657, 0.2894, 0], ["Se", "4g", 0.1892, 0.8499, 0]], "relaxed_in": "r²SCAN", "starting_structure": "a calculated one from the Materials Project"}, "ground_state": {"method": "r²SCAN", "program": "our DFT code", "energy_above_hull_meV_per_atom": 10, "magnetic_order": "antiferromagnetic", "kind_of_order_is_decided_in_this_method": false}, "notes_on_the_results": {"notes": ["Within 1.5 eV of the Fermi level the density of states, per eV and atom and averaged over about 0.1 eV, is highest (1.33) at −1.10 eV. Within 1.5 eV of the Fermi level it is lowest (0.69) at the Fermi level.", "The remaining notes are on the crystal's structure and ground state.", "Learned potentials relaxed some other structures of this formula and put them higher, and DFT didn't calculate them, so one may still be lower.", "The magnetic order is undecided, since the lowest states are too close to rank with confidence."]}, "run_times": {"this_property": ["Our DFT code, r²SCAN single point with density of states (72 atoms, 90 k-points, 304-point k-mesh for the density of states, spin-polarised): 46 min on 32 vCPUs (Intel Xeon)."]}}